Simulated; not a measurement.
{"formula": "Ba4AsPI2", "space_group": "P2/m", "property": "spin–orbit splittings at the band edges", "method": {"name": "r²SCAN with spin–orbit coupling", "program": "dft", "known_error": "In our tests on 11 semiconductors with no atom heavier than tellurium, r²SCAN's split-off energies were typically 5% under the measured ones (in Carrier and Wei, arXiv:cond-mat/0403409), while its gaps are usually too narrow, and its spin splittings have had only one test against measurement (Sakano et al., arXiv:1205.3005)."}, "notes": ["The bands, and so the gap, were made self-consistent with spin–orbit coupling, with no atom moved.", "The crystal has an inversion, which with time reversal keeps every level twofold, so no band's spins are split.", "Coordinates of k are in the reciprocal axes of the conventional cell.", "The remaining notes are on the crystal's structure and ground state.", "The gap in r²SCAN+rVV10 is typically 20 to 30% too narrow, by our tests."], "caution": "Some of these results are doubtful; see the notes after them.", "structure": {"cell": {"a": 8.261, "b": 4.769, "c": 8.686, "beta": 108.48}, "sites": [["Ba", "2m", 0.2691, 0, 0.7976], ["Ba", "2n", 0.2381, 0.5, 0.2039], ["As", "1a", 0, 0, 0], ["P", "1e", 0.5, 0.5, 0], ["I", "1f", 0, 0.5, 0.5], ["I", "1g", 0.5, 0, 0.5]], "relaxed_in": "r²SCAN+rVV10", "starting_structure": "a calculated one from the Alexandria database"}, "values": {"r²SCAN_gap_without_the_coupling_eV": 1.43, "r²SCAN_gap_with_the_coupling_eV": 1.4, "valence_top_at": "Γ", "conduction_bottom_at": "zone-boundary point k = (0.5, 0.5, −0.5)", "valence_spin_splitting_meV": 0, "valence_spin_splitting_coefficient_α_eV_Å": 0, "conduction_spin_splitting_meV": 0, "conduction_spin_splitting_coefficient_α_eV_Å": 0}, "ground_state": {"method": "r²SCAN+rVV10", "program": "dft", "energy_above_hull_meV_per_atom": 1, "magnetic_order": "none"}, "notes_on_the_results": {"notes": ["Without the coupling, the valence edge at Γ has three levels within 141 meV. With it, the second pair of levels there lies 105 meV lower than the first, and the third 175 meV lower. The closest fit to one threefold level has a split-off energy of 74 meV. That doesn't count as a value, since without the coupling another level lies only 30 meV beyond them, and may be among those pairs.", "Without the coupling, the conduction edge isn't a threefold level that lies clear of the other bands, so it gets no split-off energy."]}, "run_times": {"this_property": ["r²SCAN single point, 2 runs (8 atoms): 11 s (32 k-points) and 17 s (120 k-points) on 4 vCPUs (Intel Xeon).", "r²SCAN single point with band energies (8 atoms, 32 k-points, bands at 88 k-points): 6 s on 16 vCPUs (AMD EPYC).", "r²SCAN single point with band energies (8 atoms, 32 k-points, bands at 20 k-points): 9 s on 4 vCPUs (Intel Xeon).", "r²SCAN+SOC single point with band energies (8 atoms, 32 k-points, with a search for the band edges over many further k-points): 12 s on 16 vCPUs (AMD EPYC).", "Together these used 7.3 vCPU-minutes."]}}